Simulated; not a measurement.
{"series": "A dangling bond takes a halogen from a molecule (the etchant: HF; the atom's end groups: none; the atom's bonds to the solid: 3)", "what_changes": "the surface and its site", "about": "These values are gathered from the members' own records, and the series may have further members that aren't given here. A pair of members is compared in the methods that have both. The methods disagree on it if two put it in opposite orders, each by more than any stated margin, and it's otherwise too close to tell if one is within that margin. Signs are counted likewise. A percentage is null where the mean size is within the margin. Agreement between methods doesn't show that they're right.", "quantities": [{"quantity": "the reaction energy, in eV", "methods_and_checks": ["Plane-wave PAW DFT on slabs in the DFT code, with no zero-point terms. A learned potential proposed the structures, r²SCAN+rVV10 converged them, and any other method is a single point on those. For five abstractions of H from silanes and germane by H or Br atoms in the gas, whose measured activation energies are 0.03 to 0.22 eV, r²SCAN+rVV10 and HSE06-D3(BJ) gave no barrier, and CCSD(T) on r²SCAN+rVV10's paths was 67% too low, so all missed our mark. RPBE has no dispersion term, so can put a state that dispersion binds, as it does a large adsorbed molecule, far too high. The methods' agreement is therefore also counted without it."], "members": [{"member": "Ge(110), with one H on each top Ge atom; site 1; (*Ge)(*GeH)₂Ge", "note": "Its own record lists a doubt.", "r²SCAN+rVV10": 1.06, "HSE06-D3(BJ)": 1.14, "rev-vdW-DF2": 1.25, "RPBE": 1.29}, {"member": "Si(100)-(2×1), with one F on each dimer atom; site 1; (*Si)₂(*SiF)Si", "note": "Its own record lists a doubt.", "r²SCAN+rVV10": 0.24, "HSE06-D3(BJ)": 0.35, "rev-vdW-DF2": 0.4, "RPBE": 0.48}, {"member": "Si(111), with one F on each top Si atom; site 1; (*Si)₃Si", "note": "Its own record lists a doubt.", "r²SCAN+rVV10": 0.23, "HSE06-D3(BJ)": 0.35, "rev-vdW-DF2": 0.38, "RPBE": 0.48}, {"member": "Si(111), with one H on each top Si atom; site 1; (*Si)₃Si", "note": "Its own record lists a doubt.", "r²SCAN+rVV10": 0.14, "HSE06-D3(BJ)": 0.26, "rev-vdW-DF2": 0.29, "RPBE": 0.37}], "agreement": {"margin": 0.03, "all methods but RPBE": {"on_each_member's_sign": {"agree": 4, "disagree": 0}, "on_each_pair's_order": {"agree": 5, "disagree": 0, "too_close_to_tell": 1}}, "all methods": {"on_each_member's_sign": {"agree": 4, "disagree": 0}, "on_each_pair's_order": {"agree": 5, "disagree": 0, "too_close_to_tell": 1}}, "HSE06-D3(BJ) against r²SCAN+rVV10": {"on_each_member's_sign": {"agree": 4, "disagree": 0}, "on_each_pair's_order": {"agree": 5, "disagree": 0, "too_close_to_tell": 1}, "mean_difference": 0.107, "mean_absolute_difference_as_percent_of_the_mean_size": 25.7, "mean_absolute_difference_in_changes_between_members_as_percent_of_their_mean_size": 4.7}, "rev-vdW-DF2 against r²SCAN+rVV10": {"on_each_member's_sign": {"agree": 4, "disagree": 0}, "on_each_pair's_order": {"agree": 5, "disagree": 0, "too_close_to_tell": 1}, "mean_difference": 0.162, "mean_absolute_difference_as_percent_of_the_mean_size": 38.9, "mean_absolute_difference_in_changes_between_members_as_percent_of_their_mean_size": 4.7}, "RPBE against r²SCAN+rVV10": {"on_each_member's_sign": {"agree": 4, "disagree": 0}, "on_each_pair's_order": {"agree": 5, "disagree": 0, "too_close_to_tell": 1}, "mean_difference": 0.237, "mean_absolute_difference_as_percent_of_the_mean_size": 56.9, "mean_absolute_difference_in_changes_between_members_as_percent_of_their_mean_size": 2.5}}}]}